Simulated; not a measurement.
{"series": "The ions of HfCl₄₋ₙ(OH)ₙ, in the gas", "what_changes": "the number of Cl ligands that OH replaces, n", "about": "These values are gathered from the members' own records, and the series may have further members that aren't given here. A pair of members is compared in the methods that have both. The methods disagree on it if two put it in opposite orders, each by more than any stated margin, and it's otherwise too close to tell if one is within that margin. Signs are counted likewise. A percentage is null where the mean size is within the margin. Agreement between methods doesn't show that they're right.", "quantities": [{"quantity": "the vertical ionisation energy, in eV", "methods_and_checks": ["Single points in PySCF, in a triple-zeta basis with diffuse functions (quadruple zeta for CCSD(T)), on ωB97X-D3(BJ) structures, with a shared spin–orbit shift and, unless the value is vertical, zero-point energy. A member may never have been made. The check that follows covers only the members that are marked as within it. On 24 measured vertical ionisation energies of transition metals' compounds (d⁰ and d¹⁰ halides and oxides, metallocenes and two carbonyls), ωB97M-V is off by a mean of 0.22 eV (2.3%), which passes the limit of 5% that was set beforehand, as do its trends."], "members": [{"member": "HfCl4", "ωB97M-V": 11.99, "PBE0-D3(BJ)": 11.47, "r²SCAN-D4": 11.15, "B2GP-PLYP-D3(BJ)": 11.83, "CCSD(T)": 12.06}, {"member": "HfCl3(OH)", "ωB97M-V": 11.66, "PBE0-D3(BJ)": 11.18, "r²SCAN-D4": 10.92, "B2GP-PLYP-D3(BJ)": 11.5, "CCSD(T)": 11.74}, {"member": "HfCl2(OH)2", "ωB97M-V": 11.37, "PBE0-D3(BJ)": 10.94, "r²SCAN-D4": 10.64, "B2GP-PLYP-D3(BJ)": 11.26, "CCSD(T)": 11.45}, {"member": "HfCl(OH)3", "ωB97M-V": 11.15, "PBE0-D3(BJ)": 10.74, "r²SCAN-D4": 10.36, "B2GP-PLYP-D3(BJ)": 11.13, "CCSD(T)": 11.2}, {"member": "Hf(OH)4", "ωB97M-V": 11.08, "PBE0-D3(BJ)": 10.52, "r²SCAN-D4": 10.05, "B2GP-PLYP-D3(BJ)": 11.11, "CCSD(T)": 11.25}], "agreement": {"margin": 0.05, "all methods": {"on_each_member's_sign": {"agree": 5, "disagree": 0}, "on_each_pair's_order": {"agree": 9, "disagree": 0, "too_close_to_tell": 1}}, "PBE0-D3(BJ) against ωB97M-V": {"on_each_member's_sign": {"agree": 5, "disagree": 0}, "on_each_pair's_order": {"agree": 10, "disagree": 0}, "mean_difference": -0.48, "mean_absolute_difference_as_percent_of_the_mean_size": 4.2, "mean_absolute_difference_in_changes_between_members_as_percent_of_their_mean_size": 16.7}, "r²SCAN-D4 against ωB97M-V": {"on_each_member's_sign": {"agree": 5, "disagree": 0}, "on_each_pair's_order": {"agree": 10, "disagree": 0}, "mean_difference": -0.826, "mean_absolute_difference_as_percent_of_the_mean_size": 7.2, "mean_absolute_difference_in_changes_between_members_as_percent_of_their_mean_size": 30.0}, "B2GP-PLYP-D3(BJ) against ωB97M-V": {"on_each_member's_sign": {"agree": 5, "disagree": 0}, "on_each_pair's_order": {"agree": 9, "disagree": 0, "too_close_to_tell": 1}, "mean_difference": -0.084, "mean_absolute_difference_as_percent_of_the_mean_size": 0.8, "mean_absolute_difference_in_changes_between_members_as_percent_of_their_mean_size": 22.3}, "CCSD(T) against ωB97M-V": {"on_each_member's_sign": {"agree": 5, "disagree": 0}, "on_each_pair's_order": {"agree": 9, "disagree": 0, "too_close_to_tell": 1}, "mean_difference": 0.09, "mean_absolute_difference_as_percent_of_the_mean_size": 0.8, "mean_absolute_difference_in_changes_between_members_as_percent_of_their_mean_size": 10.7}}}, {"quantity": "the adiabatic ionisation energy, in eV", "methods_and_checks": ["Single points in PySCF, in a triple-zeta basis with diffuse functions (quadruple zeta for CCSD(T)), on ωB97X-D3(BJ) structures, with a shared spin–orbit shift and, unless the value is vertical, zero-point energy. A member may never have been made. Each ion has the lowest form that any start reached. Other isomers weren't searched for, and may lie lower. The check that follows covers only the members that are marked as within it. On 23 measured adiabatic ionisation energies of transition metals' compounds (small oxides, carbonyls, Cp compounds and three monofluorides), ωB97M-V is off by a mean of 0.22 eV (2.9%), which passes the limit of 5% that was set beforehand, as do its trends."], "members": [{"member": "HfCl4", "ωB97M-V": 11.42, "PBE0-D3(BJ)": 11.23, "r²SCAN-D4": 11.2, "B2GP-PLYP-D3(BJ)": 11.41, "CCSD(T)": 11.51}, {"member": "HfCl3(OH)", "ωB97M-V": 11.06, "PBE0-D3(BJ)": 10.88, "r²SCAN-D4": 10.85, "B2GP-PLYP-D3(BJ)": 11.06, "CCSD(T)": 11.17}, {"member": "HfCl2(OH)2", "ωB97M-V": 10.68, "PBE0-D3(BJ)": 10.5, "r²SCAN-D4": 10.48, "B2GP-PLYP-D3(BJ)": 10.68, "CCSD(T)": 10.8}, {"member": "HfCl(OH)3", "ωB97M-V": 10.62, "PBE0-D3(BJ)": 10.42, "r²SCAN-D4": 10.34, "B2GP-PLYP-D3(BJ)": 10.65, "CCSD(T)": 10.75}, {"member": "Hf(OH)4", "ωB97M-V": 10.46, "PBE0-D3(BJ)": 10.22, "r²SCAN-D4": 10.09, "B2GP-PLYP-D3(BJ)": 10.53, "CCSD(T)": 10.63}], "agreement": {"margin": 0.05, "all methods": {"on_each_member's_sign": {"agree": 5, "disagree": 0}, "on_each_pair's_order": {"agree": 9, "disagree": 0, "too_close_to_tell": 1}}, "PBE0-D3(BJ) against ωB97M-V": {"on_each_member's_sign": {"agree": 5, "disagree": 0}, "on_each_pair's_order": {"agree": 10, "disagree": 0}, "mean_difference": -0.198, "mean_absolute_difference_as_percent_of_the_mean_size": 1.8, "mean_absolute_difference_in_changes_between_members_as_percent_of_their_mean_size": 5.9}, "r²SCAN-D4 against ωB97M-V": {"on_each_member's_sign": {"agree": 5, "disagree": 0}, "on_each_pair's_order": {"agree": 10, "disagree": 0}, "mean_difference": -0.256, "mean_absolute_difference_as_percent_of_the_mean_size": 2.4, "mean_absolute_difference_in_changes_between_members_as_percent_of_their_mean_size": 17.4}, "B2GP-PLYP-D3(BJ) against ωB97M-V": {"on_each_member's_sign": {"agree": 5, "disagree": 0}, "on_each_pair's_order": {"agree": 9, "disagree": 0, "too_close_to_tell": 1}, "mean_difference": 0.018, "mean_absolute_difference_as_percent_of_the_mean_size": 0.2, "mean_absolute_difference_in_changes_between_members_as_percent_of_their_mean_size": 8.1}, "CCSD(T) against ωB97M-V": {"on_each_member's_sign": {"agree": 5, "disagree": 0}, "on_each_pair's_order": {"agree": 9, "disagree": 0, "too_close_to_tell": 1}, "mean_difference": 0.124, "mean_absolute_difference_as_percent_of_the_mean_size": 1.1, "mean_absolute_difference_in_changes_between_members_as_percent_of_their_mean_size": 7.6}}}, {"quantity": "the adiabatic electron affinity, in eV", "methods_and_checks": ["Single points in PySCF, in a triple-zeta basis with diffuse functions (quadruple zeta for CCSD(T)), on ωB97X-D3(BJ) structures, with a shared spin–orbit shift and, unless the value is vertical, zero-point energy. A member may never have been made. Each ion has the lowest form that any start reached. Other isomers weren't searched for, and may lie lower. The check that follows covers only the members that are marked as within it. On 36 measured adiabatic electron affinities of transition metals' compounds (mostly oxides and carbonyls, with only two halides), ωB97M-V is off by a mean of 0.20 eV (9.8%), which passes the limit of 12% that was set beforehand, as do its trends."], "members": [{"member": "HfCl4", "ωB97M-V": 1.18, "PBE0-D3(BJ)": 1.12, "r²SCAN-D4": 1.12, "B2GP-PLYP-D3(BJ)": 1.07, "CCSD(T)": 1.14}, {"member": "HfCl3(OH)", "ωB97M-V": 0.66, "PBE0-D3(BJ)": 0.64, "r²SCAN-D4": 0.66, "B2GP-PLYP-D3(BJ)": 0.59, "CCSD(T)": 0.65}, {"member": "HfCl2(OH)2", "ωB97M-V": 0.2, "PBE0-D3(BJ)": 0.22, "r²SCAN-D4": 0.26, "B2GP-PLYP-D3(BJ)": 0.16, "CCSD(T)": 0.22}, {"member": "HfCl(OH)3", "note": "The lowest form found of HfCl(OH)3⁻ doesn't hold its electron in ωB97M-V."}, {"member": "Hf(OH)4", "note": "No form of Hf(OH)4⁻ was found that holds its electron and lies less than 1 eV above Hf(OH)4, in ωB97X-D3(BJ) and without zero-point energy."}], "agreement": {"margin": 0.05, "all methods": {"on_each_member's_sign": {"agree": 3, "disagree": 0}, "on_each_pair's_order": {"agree": 3, "disagree": 0}}, "PBE0-D3(BJ) against ωB97M-V": {"on_each_member's_sign": {"agree": 3, "disagree": 0}, "on_each_pair's_order": {"agree": 3, "disagree": 0}, "mean_difference": -0.02, "mean_absolute_difference_as_percent_of_the_mean_size": 4.9, "mean_absolute_difference_in_changes_between_members_as_percent_of_their_mean_size": 8.2}, "r²SCAN-D4 against ωB97M-V": {"on_each_member's_sign": {"agree": 3, "disagree": 0}, "on_each_pair's_order": {"agree": 3, "disagree": 0}, "mean_difference": 0.0, "mean_absolute_difference_as_percent_of_the_mean_size": 5.9, "mean_absolute_difference_in_changes_between_members_as_percent_of_their_mean_size": 12.2}, "B2GP-PLYP-D3(BJ) against ωB97M-V": {"on_each_member's_sign": {"agree": 3, "disagree": 0}, "on_each_pair's_order": {"agree": 3, "disagree": 0}, "mean_difference": -0.0733, "mean_absolute_difference_as_percent_of_the_mean_size": 10.8, "mean_absolute_difference_in_changes_between_members_as_percent_of_their_mean_size": 7.1}, "CCSD(T) against ωB97M-V": {"on_each_member's_sign": {"agree": 3, "disagree": 0}, "on_each_pair's_order": {"agree": 3, "disagree": 0}, "mean_difference": -0.01, "mean_absolute_difference_as_percent_of_the_mean_size": 3.4, "mean_absolute_difference_in_changes_between_members_as_percent_of_their_mean_size": 6.1}}}, {"quantity": "the peak of the total cross section for ionisation by electrons, in Å²", "methods_and_checks": ["The binary-encounter-Bethe (BEB) model, on PySCF's Hartree–Fock orbitals with its threshold moved to DFT's ionisation energy, or on G₀W₀'s levels from ωB97X-D3(BJ). Both have core potentials beyond Ne. On 1 measured peak cross section of a transition metal's compound, BEB on Hartree–Fock's levels is off by 0.30 Å² (2.0%), but that is too few to judge."], "members": [{"member": "HfCl4", "BEB on Hartree–Fock's levels": 15.4, "BEB on G₀W₀'s levels": 17.0}, {"member": "HfCl3(OH)", "BEB on Hartree–Fock's levels": 14.0, "BEB on G₀W₀'s levels": 15.9}, {"member": "HfCl2(OH)2", "BEB on Hartree–Fock's levels": 13.0, "BEB on G₀W₀'s levels": 14.9}, {"member": "HfCl(OH)3", "BEB on Hartree–Fock's levels": 12.1, "BEB on G₀W₀'s levels": 13.8}, {"member": "Hf(OH)4", "BEB on Hartree–Fock's levels": 11.1, "BEB on G₀W₀'s levels": 12.8}], "agreement": {"BEB on G₀W₀'s levels against BEB on Hartree–Fock's levels": {"on_each_member's_sign": {"agree": 5, "disagree": 0}, "on_each_pair's_order": {"agree": 10, "disagree": 0}, "mean_difference": 1.76, "mean_absolute_difference_as_percent_of_the_mean_size": 13.4, "mean_absolute_difference_in_changes_between_members_as_percent_of_their_mean_size": 7.6}}}, {"quantity": "the mean static electronic polarisability, in Å³", "methods_and_checks": ["ωB97M-V without its VV10 term, in PySCF, with all electrons in x2c-TZVPPall and diffuse functions. The polarisability is the electronic part alone, from the dipole in small static fields. The check that follows covers only the members that are marked as within it. On 16 measured polarisabilities (of hydrides, halides, three metallocenes and OsO4), ωB97M-V is off by a mean of 0.31 Å³ (3.6%), which passes the limit of 6% that was set beforehand, as do its trends."], "members": [{"member": "HfCl4", "ωB97M-V": 13.9}, {"member": "HfCl3(OH)", "ωB97M-V": 12.5}, {"member": "HfCl2(OH)2", "ωB97M-V": 11.0}, {"member": "HfCl(OH)3", "ωB97M-V": 9.62}, {"member": "Hf(OH)4", "ωB97M-V": 8.18}]}]}